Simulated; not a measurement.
{"formula": "FeAl5", "space_group": "Pmma", "property": "plasma frequency and Fermi velocity", "method": {"name": "r²SCAN", "program": "The DFT code and BoltzTraP2 26.3.1", "known_error": "In our tests on 28 metals, its plasma frequencies missed the measured ones by 13% in the median and were mostly too high, most of all in the magnets Fe and FeSn, at 1.7 and 2.6 times the measured."}, "notes": ["BoltzTraP2 interpolated the bands from 495 irreducible k-points. The sums over the Fermi surface are at 300 K, without spin–orbit coupling. The plasma frequency is Drude's, unscreened. All electrons are taken to have one mean free path λ, which isn't calculated. Correlations that make electrons heavier are left out.", "These are the figures of the magnetic order that is given, and can change much with that order.", "The remaining notes are on the crystal's structure and ground state.", "r²SCAN puts the magnetic metals Cr, Fe and Co too low in energy beside many of their compounds, so one that has been made can seem unstable, most of all where that element is among its competing phases.", "r²SCAN can give a metal moments that are too large, or that the real one lacks, and can choose the wrong order."], "caution": "The crystal's structure or ground state is in some doubt; see the notes after the results.", "structure": {"cell": {"a": 8.212, "b": 3.192, "c": 6.895}, "sites": [["Fe", "2e", 0.25, 0, 0.1886], ["Al", "2a", 0, 0, 0], ["Al", "2e", 0.25, 0, 0.5506], ["Al", "2f", 0.25, 0.5, 0.9035], ["Al", "4j", 0.0465, 0.5, 0.3143]], "relaxed_in": "r²SCAN", "starting_structure": "a calculated one from the Alexandria database"}, "values": {"plasma_frequency_eV": 3.54, "rms_fermi_velocity_1e5_m_per_s": 4.86, "resistivity_times_mean_free_path_1e-16_ohm_m2": 21.1, "lowest_plasma_frequency_eV": 2.51, "highest_plasma_frequency_eV": 4.46, "resistivity_times_mean_free_path_along_best_axis_1e-16_ohm_m2": 14.2, "resistivity_times_mean_free_path_along_worst_axis_1e-16_ohm_m2": 38.1}, "ground_state": {"method": "r²SCAN", "program": "dft", "energy_above_hull_meV_per_atom": 84, "magnetic_order": "antiferromagnetic"}, "notes_on_the_results": {"notes": ["The plasma frequency is 4.46 eV along b, 3.38 along c and 2.51 along a, with a root mean square of 3.54. On their own k-mesh, these sums have 0.31 states per eV and atom at the Fermi level.", "The resistivity times λ is 14.2 × 10⁻¹⁶ Ω m² along b, 22.1 along c and 38.1 along a, with a harmonic mean of 21.1.", "The remaining notes are on the crystal's structure and ground state.", "Another structure of this formula, one from Alexandria in space group I4/mcm, lies 31 meV per atom below the crystal."]}, "run_times": {"this_property": ["r²SCAN single point with band energies, 5 runs (12 atoms, 480 k-points, spin-polarised): from 17 s (bands at 84 k-points) to 40 s (bands at 495 k-points) on 16 vCPUs (AMD EPYC), summing to 2.6 min.", "BoltzTraP2, band interpolation and Boltzmann transport, 3 runs (12 atoms, 14 bands): from 9 s (84 irreducible k-points) to 12 s (212 irreducible k-points) on 4 vCPUs (AMD EPYC), summing to 32 s.", "Together these used 43 vCPU-minutes."]}}